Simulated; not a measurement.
{"formula": "Y2PdAu3Ga4", "space_group": "P-4m2", "property": "Bader charges", "method": {"name": "r²SCAN, with Bader's analysis of the density", "program": "our DFT code", "known_error": "In our tests on over 100 crystals, our DFT code's and VASP's mean charges of an element differed by 0.01 e in the median, and by about 0.3 e at most, in perchlorates, where our DFT code's match a calculation with all the electrons."}, "notes": ["Sites are numbered by element in the order of the structure's list, and are given only where an element's atoms differ by 0.05 e or more.", "A Bader charge is not an oxidation state: in a salt it's usually smaller, and in an alloy it also counts how the atoms share the space.", "Our own script averages the atoms' charges, and gives any maximum of the density on a bond between two like atoms of a non-metal or metalloid to those atoms.", "Electrons between the atoms, as in an electride, count as an atom's unless the density has a maximum there.", "The values leave out spin–orbit coupling."], "structure": {"cell": {"a": 4.232, "c": 10.736}, "sites": [["Y", "2g", 0, 0.5, 0.2464], ["Pd", "1a", 0, 0, 0], ["Au", "1b", 0.5, 0.5, 0], ["Au", "2g", 0, 0.5, 0.6395], ["Ga", "1c", 0.5, 0.5, 0.5], ["Ga", "1d", 0, 0, 0.5], ["Ga", "2g", 0, 0.5, 0.8702]], "relaxed_in": "r²SCAN", "starting_structure": "a calculated one from the Alexandria database"}, "values": {"mean_charges_e": {"Y": 1.81, "Pd": -0.73, "Au": -1.35, "Ga": 0.29}, "charges_of_unlike_sites_e": {"Au1": -1.03, "Au2": -1.51, "Ga1": 0.35, "Ga2": 0.35, "Ga3": 0.23}, "mean_basin_volumes_Å3": {"Y": 16.5, "Pd": 20.5, "Au": 25.6, "Ga": 15.5}}, "ground_state": {"method": "r²SCAN", "program": "our DFT code", "energy_above_hull_meV_per_atom": 23, "magnetic_order": "none"}, "run_times": {"this_property": ["Our DFT code, r²SCAN single point with Bader charges (10 atoms, 432 k-points): 35 s on 4 vCPUs (AMD EPYC)."]}}